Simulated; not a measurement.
{"material": "amorphous As₃₈Te₆₂", "family": "selector and phase-change alloys", "design": {"base": "Te", "second": "As", "second_percent": 38, "third": null, "third_percent": 0, "fourth": null, "fourth_percent": 0}, "nominal_atomic_percent": {"As": 38.0, "Te": 62.0}, "method": "One cell of this glass, which learned potentials quenched from the melt and DFT then relaxed. One cell's values scatter about the glass's. The melts were cooled under a load, which was chosen to bring six trial glasses near their measured densities. So fast a quench leaves more disorder than a real glass has, and the composition may really crystallise or unmix. VASP then calculated the cells in r²SCAN+rVV10 at one k-point, without spin. A cell counts as relaxed if no force is over 0.15 eV/Å. A learned potential proposes how the ions follow a strain or a field, and directions in which it slides are pinned. That can leave one cell's modulus a fifth too high. The moduli are Voigt's averages, an upper bound. Neighbours are counted within 0.4 Å of the sum of their covalent radii but not across four-membered rings, and their means are over the atoms. The mean bond length averages each kind of bond's median. The formation energy is from the elements' crystals and molecules, whose runs had their own cutoff and k-meshes, with no correction. The electrons' responses are plain r²SCAN's. The spectrum is of independent electrons on a finer mesh, with the empty bands raised by HSE06's shift. Tauc's line is fitted where α is 100,000 to 400,000 per cm. The index is at 1550 nm, from that spectrum alone. The index leaves out the defects' absorption, below the Tauc gap or under 0.25 eV in r²SCAN. A nearly gapless cell's index can be a fifth from the others'.", "check_against_measurements": {"summary": "Against measurements on chalcogenide films and glasses, this method's mean error, and its root-mean-square error in a change, were: density 3% low and 4% (32 cases, and 1 with no value); Young's modulus 14% low and 20% (32 cases); index 7% high and 11% (18 cases); dielectric constant κ 4% high and 24% (8 cases, and 2 with no value); Tauc gap 22% low and 29% (27 cases). Over amorphous materials of all sorts, they were 1% high and 2% for 50 bond lengths, and 1% high and 13% for 53 coordination numbers. Between like materials the Tauc gap did no better than predicting no change. There were too few cases to judge dielectric constant κ. No formation energy or thermal conductivity was compared.", "properties": {"density": {"bar": "met", "least_change_taken_as_resolved": "10%"}, "Young's modulus": {"bar": "missed, with an error in a change of 20%, against a bar of 13% and 44% for predicting no change", "least_change_taken_as_resolved": "22%"}, "refractive index": {"bar": "missed, with an error in a change of 11%, against a bar of 3.5% and 22% for predicting no change", "least_change_taken_as_resolved": "13%"}, "mean bond length": {"bar": "missed, with an error in a change of 2.7% among films, against a bar of 2% and 22% for predicting no change", "least_change_taken_as_resolved": "4%"}, "mean coordination number": {"bar": "missed, with an error in a change of 13% (15% among films), against a bar of 10% and 69% for predicting no change", "least_change_taken_as_resolved": "17%"}}, "failed": {"Tauc gap, between like materials": "an error in a change of 29%, against a bar of 9% and 24% for predicting no change"}}, "atoms_in_the_cell": {"As": 38, "Te": 62}, "density_g_per_cm3": 5.402, "youngs_modulus_gpa": 15.311, "mean_coordination": 2.52, "mean_bond_length_angstrom": 2.682, "formation_energy_ev_per_atom": 0.124, "refractive_index": 4.437, "tauc_gap_ev": 0.657, "bulk_modulus_gpa": 16.073, "shear_modulus_gpa": 5.708, "hse06_gap_between_levels_at_gamma_ev": 0.29, "failures": ["It gave no response to a field. Its gap in r²SCAN is under 0.25 eV, which is too narrow for a finite field."], "structure_from_the_learned_potential": {"cubic_cell_side_angstrom": 14.702, "positions_angstrom": {"As": [[9.603, 6.674, 7.593], [3.807, 9.078, 0.645], [1.994, 11.563, 3.278], [5.054, 6.07, 11.007], [7.983, 6.443, 9.513], [14.348, 5.258, 0.447], [8.141, 4.011, 9.683], [13.143, 0.997, 6.482], [0.841, 0.47, 6.521], [12.352, 8.222, 14.12], [7.411, 1.727, 5.612], [5.614, 6.545, 8.633], [0.718, 5.147, 3.749], [9.432, 4.232, 7.218], [11.785, 6.568, 8.838], [13.215, 7.194, 1.534], [7.81, 8.479, 4.813], [10.87, 4.793, 14.285], [6.885, 0.339, 13.421], [1.074, 2.29, 8.178], [12.468, 6.11, 12.871], [12.815, 10.948, 12.424], [0.213, 2.783, 3.287], [4.499, 9.662, 7.328], [3.438, 7.235, 13.753], [1.864, 5.524, 1.605], [13.11, 3.509, 1.785], [4.849, 0.985, 14.695], [10.167, 4.007, 10.988], [11.818, 4.113, 9.148], [5.952, 9.661, 3.693], [7.358, 2.21, 2.466], [10.067, 8.079, 0.423], [9.516, 1.106, 3.071], [4.324, 8.304, 11.718], [10.972, 6.152, 1.694], [4.281, 2.685, 12.951], [10.494, 10.32, 11.757]], "Te": [[2.219, 2.581, 1.409], [4.779, 1.775, 5.358], [13.287, 3.594, 5.919], [4.16, 8.354, 5.079], [7.457, 9.461, 10.124], [12.762, 10.882, 2.553], [8.726, 6.273, 13.768], [9.757, 9.742, 3.528], [5.479, 4.328, 14.549], [10.647, 13.254, 5.851], [3.662, 12.079, 10.004], [6.71, 12.966, 1.513], [12.694, 7.089, 5.275], [13.83, 10.237, 10.055], [7.564, 0.527, 7.963], [11.467, 9.508, 5.769], [1.088, 13.811, 2.16], [14.344, 12.103, 0.534], [2.15, 10.907, 7.611], [1.734, 11.024, 11.934], [13.126, 1.582, 0.002], [3.1, 12.799, 5.368], [14.56, 11.095, 4.719], [0.951, 8.048, 13.447], [1.044, 7.431, 10.605], [4.289, 14.616, 3.418], [2.605, 5.11, 10.925], [10.683, 7.106, 11.199], [1.575, 8.355, 1.893], [5.464, 12.682, 12.269], [10.355, 0.5, 8.451], [10.169, 0.663, 0.589], [0.956, 2.421, 13.654], [3.598, 13.412, 14.222], [8.125, 10.095, 6.916], [7.669, 12.309, 9.852], [0.814, 13.615, 12.57], [1.488, 6.085, 7.466], [10.792, 11.806, 0.237], [6.311, 1.933, 11.372], [8.429, 13.498, 3.846], [4.39, 14.317, 8.19], [14.579, 13.334, 8.114], [13.843, 3.909, 10.797], [7.041, 4.45, 5.982], [11.113, 10.298, 9.191], [5.856, 11.683, 6.294], [10.743, 4.067, 4.664], [3.138, 1.536, 9.668], [8.001, 2.613, 14.623], [5.791, 7.781, 1.779], [10.129, 1.361, 11.156], [6.663, 8.946, 12.749], [0.418, 8.273, 6.12], [12.569, 14.412, 4.249], [8.184, 4.635, 2.988], [12.748, 13.517, 11.834], [8.276, 10.803, 0.795], [13.996, 1.23, 9.794], [2.69, 4.662, 5.389], [9.382, 12.728, 12.05], [5.144, 3.999, 8.137]]}}, "structure_relaxed_by_dft": {"cubic_cell_side_angstrom": 14.898, "positions_angstrom": {"As": [[9.318, 6.525, 7.96], [3.812, 9.175, 0.675], [1.674, 11.407, 4.005], [4.836, 6.064, 11.162], [7.753, 6.278, 9.933], [14.815, 5.251, 0.16], [8.051, 3.788, 9.963], [13.312, 1.412, 6.673], [0.826, 0.827, 6.625], [12.544, 8.368, 14.408], [7.192, 1.809, 5.277], [5.53, 6.486, 8.805], [0.729, 5.129, 3.627], [9.315, 4.139, 7.221], [11.561, 6.391, 9.086], [13.575, 7.068, 1.373], [7.998, 8.648, 4.63], [10.995, 4.958, 14.4], [7.266, 0.794, 13.374], [1.039, 2.417, 8.502], [12.513, 6.377, 12.962], [13.277, 11.143, 12.467], [0.295, 2.746, 3.048], [4.913, 9.735, 7.391], [3.302, 7.486, 13.822], [2.002, 5.591, 1.541], [13.495, 3.571, 1.494], [5.147, 1.165, 14.735], [9.962, 3.741, 11.449], [11.537, 3.948, 9.543], [5.96, 9.696, 3.671], [7.514, 2.479, 2.38], [10.401, 8.115, 0.85], [9.643, 1.309, 3.018], [4.342, 8.429, 11.763], [11.375, 5.982, 1.758], [4.401, 2.926, 13.128], [10.871, 10.483, 12.048]], "Te": [[2.295, 2.088, 1.403], [4.566, 1.652, 5.422], [13.306, 4.054, 6.327], [4.607, 8.139, 5.298], [7.786, 9.527, 10.425], [13.4, 10.239, 2.891], [8.917, 6.585, 14.206], [10.019, 10.109, 3.671], [5.765, 4.62, 14.5], [11.103, 13.516, 5.724], [4.067, 12.185, 10.163], [6.855, 13.219, 1.417], [13.034, 7.384, 5.1], [14.015, 10.572, 9.987], [7.613, 0.499, 7.538], [11.34, 9.324, 6.121], [1.392, 13.428, 2.356], [14.482, 11.84, 0.868], [2.435, 10.77, 7.714], [1.96, 11.264, 12.074], [13.404, 1.481, 14.788], [3.059, 12.843, 5.71], [14.22, 11.653, 5.269], [0.912, 8.601, 13.405], [0.886, 7.719, 10.675], [4.139, 14.587, 3.479], [2.31, 5.319, 11.091], [10.589, 7.189, 11.386], [1.725, 8.209, 2.003], [5.913, 13.069, 12.143], [10.357, 0.25, 7.939], [10.413, 0.934, 0.557], [1.105, 2.182, 13.781], [3.999, 13.761, 14.182], [8.19, 10.068, 6.882], [8.034, 12.335, 9.979], [1.045, 13.821, 13.027], [1.577, 6.304, 7.392], [10.892, 12.012, 0.207], [6.28, 2.124, 11.294], [8.363, 13.95, 3.639], [4.305, 14.488, 8.486], [0.034, 13.574, 7.92], [13.625, 3.868, 11.112], [6.977, 4.491, 5.927], [11.255, 10.513, 9.403], [5.927, 11.815, 6.153], [10.785, 4.391, 4.986], [3.08, 1.534, 9.926], [8.278, 2.912, 14.701], [5.834, 7.845, 1.722], [9.986, 1.139, 11.264], [6.59, 9.164, 12.91], [0.415, 8.59, 6.346], [12.775, 0.373, 4.318], [8.197, 4.908, 3.077], [13.134, 13.749, 12.282], [8.461, 10.926, 0.945], [14.16, 1.322, 10.095], [2.669, 4.748, 5.326], [9.592, 12.716, 12.516], [5.107, 3.971, 8.165]]}}, "run_times": ["melt and quench on a learned NEP in LAMMPS, and an anneal on PET-MAD-S 1.6, 6 runs (100 atoms): 661 to 694 s each on 4 vCPUs (Intel Xeon).", "r²SCAN+rVV10 relaxation in VASP, 6 runs (100 atoms): 1,361 to 3,893 s each on 16 vCPUs (AMD EPYC, Intel Xeon).", "r²SCAN response to a field in VASP, with no result, 3 runs: 74 to 11,698 s each on 16 vCPUs (AMD EPYC, Intel Xeon).", "r²SCAN+rVV10 elastic constants in VASP, 5 runs (100 atoms): 885 to 1,759 s each on 16 vCPUs (AMD EPYC, Intel Xeon).", "HSE06 levels in VASP, 4 runs (100 atoms): 166 to 218 s each on 16 vCPUs (AMD EPYC, Intel Xeon).", "r²SCAN optical spectrum in VASP, 4 runs (100 atoms): 454 to 770 s each on 16 vCPUs (AMD EPYC, Intel Xeon).", "r²SCAN response to a field in VASP (100 atoms): 4,626 s on 16 vCPUs (AMD EPYC).", "r²SCAN+rVV10 force constants in VASP (100 atoms): 753 s on 16 vCPUs (Intel Xeon).", "r²SCAN+rVV10 elastic constants in VASP, with no result: 1,554 s on 16 vCPUs (Intel Xeon)."]}